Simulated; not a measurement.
{"formula": "CaSnGe", "space_group": "Cmcm", "property": "optical response and colour of a metal", "method": {"name": "r²SCAN", "program": "dft", "known_error": "In our tests on 21 metals, its reflectance near 633 nm missed the measured one by 4 percentage points in the median, but by 19 to 28 in copper, TiN and AuAl₂, and in an earlier test by 38 in VN."}, "notes": ["The spectrum is that of independent particles, without local fields or spin–orbit coupling. The free electrons' damping isn't calculated, but taken as 0.1 eV. The transitions between bands are smeared by 0.1 eV, and their lifetimes, which would smooth peaks and dips, are left out.", "A reflectance is a flat surface's at normal incidence, and the colour is that of its mirror reflection in daylight. They and ε are means over polarisations. The film is free-standing and has that mean ε, and the sunlight is AM1.5G. The sphere is far smaller than the wavelength, and a value for a range is a mean over photon energy. The dip is the lowest clear local minimum from 390 to 750 nm, and its place is only rough.", "The lowest plasmon is taken as the first energy at which ε₁ rises through zero with an ε₂ under 2, or under 5 if that zero is sharp. The strongest peak of energy loss can lie far higher. Over 8 eV ε₁ often grazes zero, so the plasmon can be many eV wide, and another zero could have counted. Its energy hasn't been tested against measurement."], "values": {"unscreened_plasma_energy_of_free_electrons_eV": 5.29, "least_unscreened_plasma_energy_over_polarisations_eV": 3.9, "polarisation_of_plasmon_and_onset": "along c", "lowest_plasmon_eV": 13.15, "interband_onset_eV": null, "reflectance_percent": {"450 nm": 48, "550 nm": 60, "633 nm": 63, "650 nm": 64}, "permittivity_at_633_nm": {"ε1": -9.9, "ε2": 18}, "dip_in_reflectance": {"wavelength_nm": 430, "reflectance_percent": 46}, "interband_ε2": {"0.5 eV": 50, "0.75 eV": 41, "1 eV": 29, "1.25 eV": 25, "1.5 eV": 24, "2 eV": 16, "3 eV": 11, "5 eV": 5.9}, "plasmonic_quality_−ε1/ε2_at_633_nm": 0.56, "colour_CIELAB": {"L*": 82, "a*": -1, "b*": 11, "C*": 11}, "sunlight_absorbed_by_an_opaque_piece_percent": 35, "daylight_through_a_10_nm_film_percent": 30, "width_of_hyperbolic_range_eV": 0.0, "absorption_of_a_small_sphere_in_water_um2_per_um3": {"400 to 700 nm": 21, "700 to 1350 nm": 5.3}, "mean_interband_ε2_from_800_to_2500_nm": 32}, "structure": {"cell": {"a": 4.294, "b": 17.652, "c": 4.037}, "sites": [["Ca", "4c", 0, 0.0935, 0.25], ["Sn", "4c", 0, 0.2834, 0.25], ["Ge", "4c", 0, 0.455, 0.25]], "relaxed_in": "r²SCAN", "starting_structure": "a calculated one from the Alexandria database"}, "ground_state": {"method": "r²SCAN", "program": "dft", "energy_above_hull_meV_per_atom": 104, "magnetic_order": "none"}, "notes_on_the_results": {"notes": ["The free electrons' plasma energy is 5.29 eV (5.3 along a, 3.9 along b and 6.4 along c). The plasmon is given for light polarised along c, where the crystal conducts best. That polarisation's ε₁ first rises through zero at 2.79 eV, but with an ε₂ of 9.3 that is too damped to count as a plasmon. The lowest zero that is sharp, or has little loss, is the plasmon at 13.15 eV.", "Up to 8 eV, the mean ε₂ of the transitions between bands has a local peak of 13 at 3.5 eV. For light polarised along c, the ε₂ of the transitions between bands is already over 1 at 0.3 eV, the lowest energy that is looked at, so no onset is given. A clear window, in which it stays under 1 just above the plasmon, is looked for only where the plasmon lies under 5 eV.", "At 633 nm, by axis, ε is −5.5 + 15i along a, −17 + 24i along b and −7.2 + 13i along c. Depending on the polarisation, it reflects 57% along a, 72% along b and 60% along c, a contrast of 14 points by the unrounded values.", "The absorption of a small sphere of it in water has no strong, clear peak between 0.5 and 5 eV, but rises to 83 μm² per μm³ by 5 eV. The sphere's plasmon needs ε₁ near −3.5 and a small ε₂.", "From 3.36 eV to 4.21 eV, ε₁ is negative for one polarisation and positive for another, and that is the widest of several such stretches. But to count as hyperbolic it has to be larger in size than ε₂ in both, and no such range is 0.05 eV wide. Within that stretch it comes nearest at 4.00 eV, where ε is 1.7 + 7.7i along a, −7.4 + 10i along b and −5.7 + 9.0i along c."]}, "run_times": {"this_property": ["r²SCAN single point with independent-particle optics (6 atoms, 384 k-points, 192-point k-mesh for the optics, 93 bands, k·p interpolation between the k-points): 91 s on 4 vCPUs (Intel Xeon)."]}}